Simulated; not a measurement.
{"step": "CH3C(C)CH* + O* → CH3C(C)C* + OH*", "face": "Ru(0001)", "about": "Part of a network of reactions for the thermal atomic layer deposition of Ru on itself. The slab was cut from the crystal at rev-vdW-DF2's lattice (a = 2.711, c = 4.276 Å), and is 6.4 Å thick, with its lowest 50% of atoms held. In rev-vdW-DF2's tests of this slab with Cl, CO and an adatom, a finer k-mesh than the energies' moved an energy of adsorption by up to 0.01 eV (0.5%), a wider cell (where the site was the same) by 0.01 eV (0.6%), and more held layers by 0.07 eV (3.3%), where the percentages are of those energies' mean size.", "method": "Plane-wave PAW DFT in our DFT code. rev-vdW-DF2 made the structures and vibrations, from starts that learned potentials proposed, and r²SCAN+rVV10, optB88-vdW and RPBE are single points on those structures. optB88-vdW is close kin to rev-vdW-DF2, so their agreement shows little, and RPBE has no dispersion, so it binds large fragments too weakly. A star marks what is adsorbed. Each fragment is alone in its cell on a clean face, where a film that grows is crowded and rough. Energies are electronic, with no zero-point energy unless they say so. The slab is Ru64, with its lowest 32 atoms held, in a cell of 1.02 nm² by 25 Å, with a dipole correction. Its k-mesh is 2×2 shifted for structures and 3×3 shifted for energies, which are extrapolated from a Gaussian smearing of 0.2 eV. Each energy had a search for lower electronic states. rev-vdW-DF2's also tested for a magnet, and the other methods have spin only where it found one. Wavenumbers are with the slab held still, so by the reduced mass the stretch of a bond to one of its atoms is too low, by up to about half where that atom is much the lighter. Reactants and products are each at their lowest found, and apart, from runs that aren't among those timed here. Atoms count as bonded within 1.22 times the sum of their covalent radii plus 0.1 Å, and hollows of different stacking aren't told apart.", "search": "The learned potential PET-MAD began 18 scans and 40 guesses with the bonds half made, and refined the lowest, which it also tried at 24 other places. Another learned potential climbed from 32 copies of the lowest tops. DFT tried 1 of the lowest paths, and a lower one may exist. Moves between sites and conformers are taken to be faster than the step. One calculator jumped between all these structures, which is the likely cause of any warning on its trajectory's energy.", "known_errors": ["Against 15 barriers of small molecules on Ru, Rh, Ir and NiAl, derived from measurements (three are those of functionals that match molecular beams, one of them RPBE), the mean absolute error was 0.41 eV (46% of the mean size) in rev-vdW-DF2, 0.50 (55%) in r²SCAN+rVV10, 0.35 (39%) in optB88-vdW and 0.16 (18%) in RPBE. On average rev-vdW-DF2 put the 7 from the gas 0.56 eV (77%) too low, the 5 splittings on the surface 0.29 eV (31%) too low and the 3 recombinations 0.28 eV (22%) too high. In rev-vdW-DF2, 29 differences between them of over 0.2 eV (0.87 on average) were 58% off, and 86% had the right sign. So rev-vdW-DF2 missed our pass mark (0.2 eV and 25%, with differences under 50% off and 85% right in sign). RPBE met it. Trends between faces are barely tested. No measured case had a halogen, a precursor or a large ligand, or was on Mo or a silicide.", "A random 162 steps were searched again on PET-MAD alone, about three times as hard and from another seed. In rev-vdW-DF2 its top was over 0.1 eV lower (about 14% of a typical barrier) in 24, and that much higher in 11. Only 10 of the lower ones were converged saddles that lead to the products, and those were at most 0.5 eV lower.", "As a test of the program alone, VASP made r²SCAN+rVV10 single points on the same structures for 1099 steps of smaller fragments without spin. Its barriers differed from our DFT code's by a mean 0.004 eV (0.6% of their mean size), and by at most 0.03."], "outcome": "The top is a saddle that was converged on DFT's forces, with a negative curvature along its mode. DFT relaxations from its two sides gave the structures before and after it. Those could stop at 0.05 eV/Å, so either may be a shelf and no true minimum.", "top_above_the_reactants_eV": {"rev-vdW-DF2": 1.73, "r²SCAN+rVV10": 1.86, "optB88-vdW": 1.82, "RPBE": 1.76, "range": "0.13 eV, 7% of their mean size (0.13 eV without RPBE)"}, "reaction_energy_eV": {"rev-vdW-DF2": 0.8, "r²SCAN+rVV10": 0.85, "optB88-vdW": 0.85, "RPBE": 0.81, "range": "0.05 eV, 6% of their mean size (0.05 eV without RPBE)", "signs": "agree"}, "rates": {"about": "By transition-state theory, at kT/h over the highest in free energy of the top and the two sides, with no tunnelling, diffusion or count of equivalent paths. Where two fragments meet, a constant is per site, and is to be multiplied by both coverages. The adsorbate's atoms vibrate harmonically on a rigid slab, with imaginary modes and those under 50 cm⁻¹ raised to that, which understates the entropy of what is loosely bound.", "°C": [200, 300, 400], "forward": {"rev-vdW-DF2_zero_point_change_to_the_top_eV": -0.17, "rev-vdW-DF2_prefactor_over_the_top_at_300_°C_per_s": "9.8e+12", "log10_rate_constant_per_s": {"rev-vdW-DF2": [-3.7, -0.7, 1.4], "r²SCAN+rVV10": [-5.1, -1.9, 0.4], "optB88-vdW": [-4.6, -1.5, 0.8], "RPBE": [-4.0, -1.0, 1.2], "range": [1.4, 1.2, 1.0], "range_without_RPBE": [1.4, 1.2, 1.0]}}, "backward": {"rev-vdW-DF2_zero_point_change_to_the_top_eV": -0.14, "rev-vdW-DF2_prefactor_over_the_top_at_300_°C_per_s": "4.8e+12", "log10_rate_constant_per_s": {"rev-vdW-DF2": [4.2, 5.7, 6.8], "r²SCAN+rVV10": [3.4, 5.0, 6.2], "optB88-vdW": [3.9, 5.4, 6.5], "RPBE": [4.0, 5.5, 6.6], "range": [0.8, 0.7, 0.6], "range_without_RPBE": [0.8, 0.7, 0.6]}}}, "in_rev-vdW-DF2": {"apart": {"CH3C(C)CH*": "C to 3 Ru; C to 1 Ru; C to 2 Ru", "O*": "O to 3 Ru", "CH3C(C)C*": "C to 3 Ru (×2); C to 1 Ru", "OH*": "O to 3 Ru"}, "along_the_path": {"before": {"eV_against_the_top_on_the_structures_mesh": -1.69, "parting_C3–H4_Å": 1.1, "forming_H4–O9_Å": 2.65, "bonded": "C to 3 Ru; C to 1 Ru; C to 2 Ru; O to 3 Ru"}, "top": {"eV_against_the_top_on_the_structures_mesh": 0.0, "parting_C3–H4_Å": 1.53, "forming_H4–O9_Å": 1.27, "bonded": "C to 3 Ru (×2); C to 1 Ru; H to 1 Ru; O to 3 Ru"}, "after": {"eV_against_the_top_on_the_structures_mesh": -0.83, "parting_C3–H4_Å": 3.26, "forming_H4–O9_Å": 0.97, "bonded": "C to 3 Ru (×2); C to 1 Ru; O to 3 Ru"}}, "at_the_top": {"bonds_to_the_slab_Å": {"C1–Ru(s)": [2.01, 2.06, 2.07], "C2–Ru(s)": [2.16], "C3–Ru(s)": [2.01, 2.15, 2.25], "H4–Ru(s)": [2.0], "O9–Ru(s)": [2.06, 2.11, 2.27]}, "own_bonds_Å": {"C1–C2": 1.47, "C2–C3": 1.47, "C2–C5": 1.5, "C5–H6": 1.1, "C5–H7": 1.1, "C5–H8": 1.1}, "bader_charge_e": -1.53, "bader_charges_e": {"C1": -0.51, "C2": -0.05, "C3": -0.56, "H4": 0.41, "C5": 0.04, "H6": 0.03, "H7": 0.03, "H8": 0.02, "O9": -0.94}, "work_function_eV": {"clean": 5.3, "with_it": 4.93}, "d_band_centre_of_the_bonded_atoms_when_clean_eV": -1.46, "largest_move_of_a_slab_atom_Å": 0.14, "wavenumbers_cm-1": "1680i 120 165 174 220 305 315 367 375 440 450 527 593 603 829 885 935 998 1119 1240 1340 1347 1416 1421 2931 2993 3020", "structure_Å": "C1 0.00 0.00 1.30; C2 -0.27 1.24 2.05; C3 -1.33 2.04 1.44; H4 -2.01 3.35 1.84; C5 0.52 1.67 3.25; H6 1.53 1.23 3.23; H7 0.02 1.32 4.16; H8 0.60 2.76 3.29; O9 -2.64 4.40 1.49; Ru(s) -1.32 -0.90 0.07; Ru(s) 1.49 -0.86 0.14; Ru(s) 0.16 1.55 -0.05; Ru(s) -2.66 1.42 0.06; Ru(s) -1.18 3.84 0.08; Ru(s) -4.00 3.81 0.06; Ru(s) -2.59 6.16 0.06"}}, "run_times": ["a search for a fragment's poses with the learned potential PET-MAD (72 atoms): 163 s on 16 vCPUs (AMD EPYC).", "a search for a step's saddles with the learned potential PET-MAD (73 atoms): 567 s on 16 vCPUs (AMD EPYC).", "rev-vdW-DF2 search for a saddle and its ends in our DFT code, with the learned potential PET-MAD choosing the steps (73 atoms): 402 s on 16 vCPUs (AMD EPYC).", "rev-vdW-DF2 relaxation of a slab in our DFT code (64 atoms): 29 s on 16 vCPUs (AMD EPYC).", "rev-vdW-DF2 single point on a slab in our DFT code, with a search for lower electronic states, 3 runs (64 to 73 atoms): 18 to 319 s each on 16 vCPUs (AMD EPYC).", "r²SCAN+rVV10 single point on a slab in our DFT code, with a search for lower electronic states, 2 runs (64 to 73 atoms): 115 to 139 s each on 16 vCPUs (AMD EPYC).", "optB88-vdW single point on a slab in our DFT code, with a search for lower electronic states, 2 runs (64 to 73 atoms): 35 to 53 s each on 16 vCPUs (AMD EPYC).", "RPBE single point on a slab in our DFT code, with a search for lower electronic states, 2 runs (64 to 73 atoms): 31 to 51 s each on 16 vCPUs (AMD EPYC).", "searches for saddles and their ends with a learned potential, and not DFT (73 atoms): 13 s on one shared H100.", "rev-vdW-DF2 force constants of an adsorbate by finite differences in our DFT code, 2 runs (73 atoms): 286 to 366 s each on 16 vCPUs (AMD EPYC)."]}